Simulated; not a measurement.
{"formula": "Sc2ZnAl", "space_group": "Fm-3m", "property": "plasma frequency and Fermi velocity", "method": {"name": "r²SCAN", "program": "The DFT code and BoltzTraP2 26.3.1", "known_error": "In our tests on 28 metals, its plasma frequencies missed the measured ones by 13% in the median and were mostly too high, most of all in the magnets Fe and FeSn, at 1.7 and 2.6 times the measured."}, "notes": ["BoltzTraP2 interpolated the bands from 220 irreducible k-points. The sums over the Fermi surface are at 300 K, without spin–orbit coupling. The plasma frequency is Drude's, unscreened. All electrons are taken to have one mean free path λ, which isn't calculated. Correlations that make electrons heavier are left out."], "structure": {"cell": {"a": 6.717}, "sites": [["Sc", "8c", 0.25, 0.25, 0.25], ["Zn", "4a", 0, 0, 0], ["Al", "4b", 0.5, 0.5, 0.5]], "relaxed_in": "r²SCAN", "starting_structure": "a calculated one from the Materials Project"}, "values": {"plasma_frequency_eV": 3.58, "rms_fermi_velocity_1e5_m_per_s": 3.92, "resistivity_times_mean_free_path_1e-16_ohm_m2": 16.3}, "ground_state": {"method": "r²SCAN", "program": "dft", "energy_above_hull_meV_per_atom": 0, "magnetic_order": "none"}, "notes_on_the_results": {"notes": ["On their own k-mesh, these sums have 0.60 states per eV and atom at the Fermi level."]}, "run_times": {"this_property": ["r²SCAN single point with band energies, 5 runs (4 atoms, 9×9×9 k-mesh): from 6 s (bands at 45 k-points) to 12 s (bands at 320 k-points) on 4 vCPUs (AMD EPYC), summing to 42 s.", "BoltzTraP2, band interpolation and Boltzmann transport, 3 runs (4 atoms, 3 bands): from 4 s (220 irreducible k-points) to 5 s (104 irreducible k-points) on 4 vCPUs (AMD EPYC), summing to 14 s.", "Together these used 3.7 vCPU-minutes."]}}